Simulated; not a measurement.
{"formula": "K4Nb6O17", "space_group": "Pnma", "property": "the electronic and static permittivities, Born charges and optical vibrations at Γ", "method": {"name": "the dielectric response, starting from the crystal as relaxed in r²SCAN+rVV10", "program": "our DFT code", "run_in": "r²SCAN+rVV10", "as_run": ["Our DFT code calculated the response to a field by perturbation theory in r²SCAN, and the vibrations at Γ from displacements in r²SCAN+rVV10, for the relaxed crystal."], "by_quantity": ["birefringence: r²SCAN, of the electrons alone, at long wavelengths; in size", "electronic permittivity: r²SCAN", "refractive index: r²SCAN, of the electrons alone, at long wavelengths"], "in_general": "Perturbation theory gives the electronic permittivity and, except in most magnets, the Born charges. Where it can't take the ground state's functional, another stands in. Harmonic vibrations give the ions' part. Against measurements, r²SCAN's electronic permittivity was typically 5% off (HSE06's 2%), at worst 31% high or 66% low, and the top frequency 3%. Across 120 crystals, r²SCAN's static permittivity was typically 4% off below 20, and 21% above. Our DFT code gives the electrons' response and force constants. A repeat uses VASP. Our own scripts take slopes where runs give only forces or Berry phases, impose symmetry and sum rules, find the modes, and apply Gonze and Lee's formulas."}, "notes": ["Our DFT code calculated the response to a field by perturbation theory in r²SCAN, and the vibrations at Γ from displacements in r²SCAN+rVV10, for the relaxed crystal."], "caution": "Some of these results are doubtful; see the notes after them.", "values": {"electronic_permittivity": "3.79 (in r²SCAN)", "static_permittivity": 20.4, "refractive_index": "1.946 (in r²SCAN)", "birefringence": "0.188 (in r²SCAN)", "lowest_optical_vibration_at_Γ_in_cm⁻¹": 17, "highest_vibration_at_Γ_without_the_longitudinal_shift_in_cm⁻¹": 924, "highest_vibration_at_Γ_with_the_longitudinal_shift_in_cm⁻¹": 945}, "structure": {"cell": {"a": 32.726, "b": 7.813, "c": 6.469}, "sites": [["K", "4c", 0.0203, 0.25, 0.2155], ["K", "4c", 0.0849, 0.25, 0.6649], ["K", "4c", 0.2172, 0.25, 0.3576], ["K", "4c", 0.2806, 0.25, 0.8538], ["Nb", "4c", 0.4051, 0.25, 0.3623], ["Nb", "4c", 0.4523, 0.25, 0.8191], ["Nb", "8d", 0.1259, 0.0068, 0.2397], ["Nb", "8d", 0.1756, 0.0022, 0.797], ["O", "4c", 0.005, 0.25, 0.6235], ["O", "4c", 0.1198, 0.25, 0.2154], ["O", "4c", 0.1703, 0.25, 0.7799], ["O", "4c", 0.3419, 0.25, 0.2867], ["O", "4c", 0.3806, 0.25, 0.7], ["O", "4c", 0.4298, 0.25, 0.1099], ["O", "4c", 0.4553, 0.25, 0.5148], ["O", "8d", 0.0675, 0.5116, 0.3111], ["O", "8d", 0.1086, 0.5118, 0.9144], ["O", "8d", 0.1489, 0.0041, 0.501], ["O", "8d", 0.18, 0.503, 0.0961], ["O", "8d", 0.2267, 0.5244, 0.7108]], "relaxed_in": "r²SCAN+rVV10", "starting_structure": "a measured one from the Crystallography Open Database"}, "notes_on_the_results": {"notes": ["Electronic permittivity ε∞, with the ions held: 3.31 along a, 4.03 along b and 4.02 along c, with a mean of 3.79. Well below the gap and above the vibrations, the mean gives a refractive index of 1.946, and the birefringence is 0.188.", "Born charges in e, as means over directions, with their range over an element's sites: K +1.28 to +1.29, Nb +5.00 to +6.47, O −3.15 to −1.84.", "Static permittivity, with the ions free and the cell held: 9.06 along a, 31.0 along b and 21.3 along c, with a mean of 20.4. Of the 16.7 that the ions add to the mean, 1.92 comes from the vibration at 176 cm⁻¹ (kinetic energy 65% O and 33% Nb) and 1.38 from that at 85 cm⁻¹ (75% Nb and 20% O). The lowest vibration that adds 0.1 or more is at 71 cm⁻¹ (62% Nb, 21% O and 17% K), and adds 0.49. The polar vibrations' mean frequency, weighted by what each adds and taken over inverse squares, is 141 cm⁻¹. That leaves out those under 71 cm⁻¹, which together add only 0.05.", "Optical vibrations at Γ, without the longitudinal shift, run from 17 to 924 cm⁻¹, and number 321. The lowest one's kinetic energy is 58% Nb, 26% O and 15% K, and the highest one's 85% O and 15% Nb. With the field that a long polar wave brings, the highest frequency in any direction is 945 cm⁻¹, and that vibration's kinetic energy is 92% O.", "The lowest frequency is too near zero to tell whether the crystal would distort, since for such a vibration a real one under 20 cm⁻¹ can't be told from an imaginary one."], "on_the_method": {"caveats": ["The lowest frequency is too near zero to tell whether the crystal would distort, since for such a vibration a real one under 20 cm⁻¹ can't be told from an imaginary one."]}}, "run_times": {"this_calculation": ["Our DFT code, r²SCAN+rVV10 finite-difference Γ-point phonons with their ground state (108 atoms, 12 k-points): 1.8 h on 16 vCPUs (AMD EPYC).", "Our DFT code, r²SCAN DFPT permittivity and Born charges with their ground state (108 atoms, 12 k-points, further k-points of its own for the field's response): 4.6 min on 16 vCPUs (AMD EPYC).", "Together these used 30 vCPU-hours."]}}